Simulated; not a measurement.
{"formula": "Na4Ga3Si3O12Cl", "space_group": "P-43n", "property": "large polarons", "method": {"name": "r²SCAN, by Fröhlich's model and Feynman's solution of it, from the band masses, the Born charges and the vibrations at Γ", "program": "dft", "known_error": "In our tests on six simple semiconductors and halides, the electrons' coupling lay within 20% of the value that follows from measurements in five (listed by Devreese, arXiv:cond-mat/0004497) and was half of it in CuCl (whose measured phonon we took from memory), and holes, edges of d or f bands and compounds of Pb, Bi or Po weren't tested."}, "notes": ["Masses are in electron masses, at the polar phonons' energy from each band edge, and α is the Fröhlich coupling. The model leaves out short-range forces, which can trap a carrier whatever its α.", "The remaining notes are on the crystal's structure and ground state.", "The gap in r²SCAN is typically 20 to 30% too narrow, by our tests."], "values": {"electron_frohlich_coupling": 2.79, "electron_polaron_binding_meV": 155, "electron_polaron_mass_m_e": 0.87, "hole_frohlich_coupling": 14.4, "hole_polaron_binding_meV": null, "hole_polaron_mass_m_e": null, "mean_longitudinal_polar_phonon_meV": 53}, "structure": {"cell": {"a": 8.942}, "sites": [["Na", "8e", 0.1731, 0.1731, 0.1731], ["Ga", "6c", 0.25, 0.5, 0], ["Si", "6d", 0.25, 0, 0.5], ["O", "24i", 0.0738, 0.3663, 0.6507], ["Cl", "2a", 0, 0, 0]], "relaxed_in": "r²SCAN", "starting_structure": "a calculated one from the Materials Project"}, "ground_state": {"method": "r²SCAN", "program": "dft", "energy_above_hull_meV_per_atom": 0, "magnetic_order": "none"}, "notes_on_the_results": {"notes": ["ε∞ is 2.34 and ε₀ is 5.15, and 1/ε∞ − 1/ε₀, as a mean over directions, is 0.233. The longitudinal polar modes that screen most lie between 15 and 127 meV. One mean stands for them only roughly.", "Electrons, at Γ: the conductivity mass is 0.49, and α uses ⟨√m⟩² = 0.48. Summed over the polar modes, α is 2.79, and with a mean phonon of 53 meV the length √(ħ/2mω) is 12.1 Å. The polaron is bound by 155 meV, and its mass is 0.87.", "Holes, at Γ: the conductivity mass is 19, and α uses ⟨√m⟩² = 13, over 3 bands. Summed over the polar modes, α is 14.41, and with a mean phonon of 53 meV the length √(ħ/2mω) is 2.3 Å. The polaron is bound by 1330 meV, and its mass is 13000. The bands' mixing, which is left out, would make the polaron heavier. By direction and band, the masses run from about 2.6 to 59 or more, so one mass stands for them only roughly. The polaron's binding and mass count as no value, since so strongly coupled a carrier may well trap itself and hop, which a large polaron's model doesn't describe. Many carriers would lie further from the edge than the band was followed, so the conductivity mass and the polaron's mass are rough.", "Each band within 0.12 eV of an edge is calculated out to 0.4 Å⁻¹ from it, and interpolated smoothly between the calculated directions. The conductivity mass is from the carriers' mean squared speed in those bands, by Boltzmann's weights. Their kT is set to two fifths of the phonons' energy, so that a parabolic band's current would be carried at that energy.", "For the coupling and the range of masses, a band is taken as a parabola in each direction, which understates α and the polaron's mass where it flattens further out. Where it doesn't reach the phonons' energy, the parabola is fitted where it comes nearest to that, and is rough. In the coupling, a split-off band counts by its Boltzmann factor at 300 K, or is left out if it's over 0.04 eV away and flat in some direction. A polaron's mass is the conductivity mass times the factor that Feynman's whole solution gives for the ellipsoid that best fits its band."]}, "run_times": {"this_property": ["r²SCAN DFPT Γ-point phonons, permittivity and Born charges with their ground state (46 atoms, 3×3×3 k-mesh, further k-points of its own for the field's response): 1.8 min on 16 vCPUs (AMD EPYC).", "r²SCAN single point with band energies (46 atoms, 3×3×3 k-mesh, bands at 49 k-points): 87 s on 16 vCPUs (Intel Xeon).", "Together these used 51 vCPU-minutes."]}}